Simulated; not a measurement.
{"formula": "Cu2MgSiSe2S2", "space_group": "Fmm2", "property": "Seebeck coefficient against doping and temperature", "of": {"carriers": "electrons"}, "method": {"name": "Boltzmann equation at a constant relaxation time, on r²SCAN's bands with spin–orbit coupling", "program": "The DFT code and BoltzTraP2 26.3.1"}, "notes": ["BoltzTraP2 interpolated the bands from 283 k-points that symmetry leaves distinct, and misses further points near the edges by about 1 meV.", "Each mass is that of one parabolic band with as many electrons and the same conductivity or Seebeck coefficient.", "The values without an axis are for grains of all orientations side by side.", "While one sign of carrier conducts, the coefficient depends on how the relaxation time changes with energy, and not on its length. The second set of values has scattering in proportion to the density of states, which in doped crystals missed measurements by more, nearly always falling short, and sometimes had the wrong sign.", "Doping only moves the Fermi level in the static crystal's bands, which is crude at 10²¹ per cm³. Phonon drag and polarons are left out, and whether the crystal can be so doped or so heated isn't calculated.", "The remaining notes are on the crystal's structure and ground state.", "r²SCAN puts Cu's and Ag's filled d levels too high, so such a compound's gap is typically 0.6 to 1.1 eV too narrow, and can close."], "caution": "Some of these results are doubtful; see the notes after them.", "structure": {"cell": {"a": 7.811, "b": 7.832, "c": 10.548}, "sites": [["Cu", "8b", 0.25, 0.25, 0], ["Mg", "4a", 0, 0, 0.2234], ["Si", "4a", 0, 0, 0.7328], ["Se", "8c", 0, 0.2318, 0.864], ["S", "8d", 0.2214, 0, 0.6101]], "relaxed_in": "r²SCAN", "starting_structure": "a calculated one from the Open Quantum Materials Database"}, "values": {"net_doping_per_cm3": [1e+18, 1e+19, 1e+20, 1e+21], "seebeck_coefficient_microvolt_per_K": {"300 K": [-310, -134, -39, null], "600 K": [-405, -216, -93, null], "900 K": [-485, -295, -160, -121]}, "seebeck_coefficient_with_scattering_by_density_of_states_microvolt_per_K": {"300 K": [-257, -91, -7, null], "600 K": [-343, -156, -17, null], "900 K": [-400, -207, -45, 48]}, "seebeck_coefficient_by_axis_microvolt_per_K": {"a": {"300 K": [-312, -137, -45, null], "600 K": [-412, -224, -104, null], "900 K": [-500, -310, -176, -130]}, "b": {"300 K": [-307, -130, -31, null], "600 K": [-397, -208, -81, null], "900 K": [-472, -281, -148, -128]}, "c": {"300 K": [-310, -134, -38, null], "600 K": [-404, -216, -89, null], "900 K": [-480, -289, -149, -99]}}, "conductivity_over_relaxation_time_1e18_per_ohm_m_s": {"300 K": [0.11, 1.1, 7.9, null], "600 K": [0.1, 0.97, 7.5, null], "900 K": [0.085, 0.83, 6.5, 37]}, "conductivity_over_relaxation_time_by_axis_1e18_per_ohm_m_s": {"a": {"300 K": [0.11, 1.1, 9.4, null], "600 K": [0.11, 1.1, 9.0, null], "900 K": [0.096, 0.94, 8.0, 51]}, "b": {"300 K": [0.11, 1.1, 6.8, null], "600 K": [0.098, 0.93, 6.4, null], "900 K": [0.079, 0.76, 5.5, 29]}, "c": {"300 K": [0.11, 1.0, 7.6, null], "600 K": [0.096, 0.93, 7.1, null], "900 K": [0.081, 0.78, 6.1, 30]}}, "undoped_seebeck_coefficient_microvolt_per_K": {"900 K": -629}, "undoped_seebeck_coefficient_with_scattering_by_density_of_states_microvolt_per_K": {"900 K": -903}, "undoped_seebeck_coefficient_by_axis_microvolt_per_K": {"a": {"900 K": -522}, "b": {"900 K": -650}, "c": {"900 K": -750}}, "undoped_conductivity_over_relaxation_time_1e18_per_ohm_m_s": {"900 K": 0.00026}, "undoped_conductivity_over_relaxation_time_by_axis_1e18_per_ohm_m_s": {"a": {"900 K": 0.00031}, "b": {"900 K": 0.00024}, "c": {"900 K": 0.00023}}, "undoped_carriers_of_each_sign_per_cm3": {"900 K": 2500000000000000.0}, "fermi_level_above_the_conduction_band_bottom_eV": {"300 K": [-0.03, 0.06, 0.27, null], "600 K": [-0.11, 0.02, 0.25, null], "900 K": [-0.23, -0.04, 0.2, 0.49]}, "conductivity_mass_in_electron_masses": {"300 K": [0.25, 0.26, 0.35, null], "600 K": [0.28, 0.29, 0.38, null], "900 K": [0.33, 0.34, 0.43, 0.77]}, "seebeck_mass_in_electron_masses": {"300 K": [0.24, 0.24, 0.28, null], "600 K": [0.25, 0.26, 0.35, null], "900 K": [0.31, 0.33, 0.48, 1.5]}, "highest_power_factor_over_relaxation_time_1e10_W_per_m_K2_s": {"300 K": 8.8, "600 K": 30, "900 K": 54}, "doping_at_that_power_factor_per_cm3": {"300 K": 6e+20, "600 K": 8e+20, "900 K": 1e+21}, "seebeck_coefficient_at_that_power_factor_microvolt_per_K": {"300 K": -54, "600 K": -95, "900 K": -121}, "with_a_coefficient_of_at_least_100_microvolt_per_K": {"highest_power_factor_over_relaxation_time_1e10_W_per_m_K2_s": {"300 K": 1.9, "600 K": 5.8}, "doping_at_that_power_factor_per_cm3": {"300 K": 9e+18, "600 K": 7e+19}, "seebeck_coefficient_at_that_power_factor_microvolt_per_K": {"300 K": -139, "600 K": -101}}, "gap_of_these_bands_eV": 1.66}, "ground_state": {"method": "r²SCAN", "program": "dft", "energy_above_hull_meV_per_atom": 25, "magnetic_order": "none"}, "notes_on_the_results": {"notes": ["The bands have a gap of 1.66 eV, against a gap of 1.67 eV without spin–orbit coupling.", "Within 0.3 eV of their bottom, the conduction bands have minima at Γ (one valley).", "The undoped values hang on the gap, and the coefficient above all on the assumption that electrons and holes have the same relaxation time. At 900 K they hold only for a perfect crystal, since a real one's defects can outnumber so few carriers. At 900 K the coefficient can be tens of μV/K off, since the sums count no state over 18 kT from the Fermi level. At 300 and 600 K the gap is too wide for the sums to give them.", "A null Seebeck coefficient at one doping is where the Fermi level would lie over 0.5 eV beyond the gap, which wasn't calculated.", "The highest power factor is sought among the dopings of 10¹⁷ to 10²¹ per cm³ that give the coefficient the carriers' own sign, and leave the Fermi level within 0.5 eV of the gap. At 300, 600 and 900 K it is still rising at one of those limits. At 300 and 600 K its coefficient is under 100 μV/K in size, so the carriers' own conduction of heat would leave a poor thermoelectric."], "on_the_method": {"known_error": "In our only tests with gaps over 1 eV in r²SCAN, on three oxides and TiCoSb, whose gaps reach 2.2 eV, it fell short of all 14 measured coefficients, typically by a third."}}, "run_times": {"this_property": ["r²SCAN+SOC single point with band energies, 3 runs (8 atoms, 4×4×4 k-mesh): from 20 s (bands at 48 k-points) to 42 s (bands at 182 k-points) on 16 vCPUs (AMD EPYC), summing to 85 s.", "BoltzTraP2, band interpolation and Boltzmann transport (8 atoms, 16 bands, 283 irreducible k-points): 6 s on 4 vCPUs (AMD EPYC).", "BoltzTraP2, band interpolation and search for valleys (8 atoms, 16 bands, 283 irreducible k-points): 2 s on 4 vCPUs (AMD EPYC).", "Together these used 23 vCPU-minutes."]}}